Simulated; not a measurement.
{"formula": "Zn4B6O13", "space_group": "I-43m", "property": "point defect", "of": {"defect": "interstitial Zn"}, "method": {"name": "r²SCAN supercell at one k-point, searched from several starting structures in PBEsol, relaxed in VASP, given its energies by single points in our DFT code, corrected for its size, and set against HSE06's band edges", "program": "VASP 6.6.1 for the supercells' structures, with our DFT code for their energies, our DFT code for the band edges and the permittivity, and pydefect 0.10.1 for the correction", "known_error": "This sort of defect wasn't checked systematically, but donors' levels deeper than 0.1 eV were 0.4 eV from measured ones on average, and anion vacancies' 0.6 eV; formation energies were 0.5 eV off for Schottky and Frenkel pairs, nearly all in halides, and a like calculation of neutral oxygen vacancies was 0.8 eV off. All those tests but the oxygen vacancies' had VASP's energies for the supercells, and not our DFT code's. The cells weren't relaxed again in our DFT code, which would usually change the energies only slightly. A capture's relaxation and emission peak are more sensitive to that."}, "notes": ["Charges from +2 to 0 were calculated, in a supercell of 92 atoms whose images lie 10.6 Å apart. There, at one mean-value k-point, away from Γ, VASP relaxed seven defect structures with PBEsol, and then, with r²SCAN, the best at each charge that the defect held. A relaxation stops, often at its first step in the second functional, once it is predicted to gain under 4 meV more in the first or 8 meV in the second, and that gain is counted. One that runs out of steps may have up to 50 meV left. The size correction (after Kumagai and Oba) uses a static permittivity of 7.3.", "The remaining notes are on the crystal's structure and ground state.", "The gap in r²SCAN is typically 20 to 30% too narrow, by our tests."], "caution": "Some of these results are doubtful; see the notes after them.", "structure": {"cell": {"a": 7.462}, "sites": [["Zn", "8c", 0.1527, 0.1527, 0.1527], ["B", "12d", 0.25, 0.5, 0], ["O", "2a", 0, 0, 0], ["O", "24g", 0.14, 0.14, 0.4151]], "relaxed_in": "r²SCAN", "starting_structure": "a measured one from the Crystallography Open Database"}, "values": {"host_band_gap_eV": 5.48, "stable_charges": [2, 1, 0], "further_charges_may_be_stable": true, "transition_levels": [{"charges": "+2/+1", "above_valence_band_eV": 3.22, "below_conduction_band_eV": 2.25}, {"charges": "+1/0", "above_valence_band_eV": 3.72, "below_conduction_band_eV": 1.76}], "formation_energy_with_fermi_level_at_valence_band_top_eV": {"+2": -3.52, "+1": -0.29, "0": 3.42}, "formation_energy_with_fermi_level_in_mid_gap_eV": 1.96, "growth_for_these_energies": {"favours_the_defect": "most", "chemical_potentials_from_elements_at_0_K_eV": {"Zn": 0.0}, "in_equilibrium_with": ["elemental Zn"]}, "opposite_growth": {"chemical_potentials_from_elements_at_0_K_eV": {"Zn": -2.55}, "in_equilibrium_with": ["O₂ gas at 1000 K and 1 bar", "solid ZnB₄O₇ from the Materials Project"], "adds_to_formation_energy_eV": 2.55}, "unpaired_electrons": {"+2": 0, "+1": 1, "0": 0}, "capture_of_a_carrier": {"charge_before": 1, "captures": "hole", "zero_phonon_line_eV": 3.22, "relaxation_energy_eV": 1.2, "mean_phonon_energy_meV": 59, "huang_rhys_factor": 20.4, "classical_barrier_to_nonradiative_capture_eV": 0.86, "emission_peak_if_radiative_eV": 2.03, "emission_width_at_300_K_eV": 0.69}}, "ground_state": {"method": "r²SCAN", "program": "our DFT code", "energy_above_hull_meV_per_atom": 0, "magnetic_order": "none"}, "notes_on_the_results": {"notes": ["Aligned by the mean electrostatic potential, HSE06's valence-band top lies 0.92 eV below r²SCAN's, and its conduction-band bottom 0.46 eV above r²SCAN's, whose gap is 4.10 eV with the supercell's settings. Unless it is said below, a deep level stays put while those edges move, so its depth changes by that edge's shift.", "The formation energies and levels are from single points in our DFT code with r²SCAN, at the same k-point, on the structures that VASP relaxed: the perfect cell's and the defect's at charges of +2, +1 and 0. The elements' energies are our DFT code's too, as the chemical potentials are. The structures, the spins, the orbitals that decide which states count and the relaxation that follows a capture are VASP's. So are r²SCAN's own gap and band edges above, and the energy by which the perfect crystal traps a carrier, which therefore compares only roughly with the energies here.", "At a charge of +2, it has 4 O at 1.99 to 2.02 Å. At a charge of +1, with one unpaired electron and 52% of the atoms' spin on one Zn and one O, it has 4 O at 2.06 to 2.44 Å. At a charge of 0, it has 3 O at 2.12 Å and 4 Zn at 2.42 to 2.55 Å.", "At a charge of +1 the defect can capture a hole from the valence-band top, which frees 3.22 eV. The atoms then move, by 2.9 amu^½ Å in mass-weighted distance, and give 1.20 eV to phonons, so the emission peaks at 2.03 eV. Of that relaxation, 0.35 eV is the correction for the cell's size, mostly for the ions' polarisation beyond it. The motion and its forces are only those within the cell. By the forces that set off that motion, the phonons' mean energy is 59 meV, and so the Huang–Rhys factor is 20. That makes the band 0.62 eV wide at half its height in the cold, and 0.69 eV at 300 K. The two states' parabolas cross 0.86 eV up, which is the classical barrier to capture without light. Any error in HSE06's gap passes into these energies. Stiff modes rule the phonons' mean energy, so the Huang–Rhys factor is a lower bound. The hole is taken from its band's edge, though by this method it first traps itself in this crystal, by 0.63 eV, which would lower the zero-phonon line by as much. In our tests in GaN, this method's emission peaks were 0.15 to 0.9 eV too low.", "No run was made at a negative charge, since the search stops where PBEsol shows no level of the defect's own for more electrons, so such a state isn't ruled out.", "O₂ is taken as no richer than at 1000 K and 1 bar, and all else is at 0 K. With the Fermi level less than 1.76 eV above the valence-band top its energy is below zero, so it would form until it had pushed the Fermi level back.", "Each charge's spin was chosen at a k-point that splits degenerate levels, and in PBEsol unless another came close there, so a higher one may be the true one. Only its likeliest places were calculated, so a lower one may have been missed. Only the nearest neighbours are listed, so longer bonds may be left out. HSE06 often makes so wide a gap too narrow, by a few tenths of an eV or, in the widest, by over 2 eV, so levels may lie further from one edge or both than is given, and one just inside the true gap may be missed. The edges' error also passes into the formation energies of charged states, and of those with a shallow or localised carrier."]}, "run_times": {"this_property": ["Our DFT code, r²SCAN single point (23 atoms, 4×4×4 k-mesh): 10 s on 4 vCPUs (AMD EPYC).", "Our DFT code, HSE06 single point with band energies (23 atoms, 3×3×3 k-mesh, bands at 1 k-point): 18 s on 16 vCPUs (AMD EPYC).", "Our DFT code, r²SCAN single point with band energies (23 atoms, 5×5×5 k-mesh, bands at 4 k-points): 12 s on 4 vCPUs (AMD EPYC).", "Our DFT code, r²SCAN DFPT Γ-point phonons, permittivity and Born charges with their ground state (23 atoms, 4×4×4 k-mesh, further k-points of its own for the field's response): 81 s on 4 vCPUs (AMD EPYC 9R45).", "pydefect, finite-size charge corrections, 9 runs: 2 to 3 s each on 4 vCPUs, summing to 22 s.", "Our DFT code, r²SCAN single point, 4 runs (1 k-point): from 17 s (93 atoms, charged cell) to 33 s (93 atoms, spin-polarised, charged cell) on 4 vCPUs (Intel Xeon), summing to 89 s.", "Its runs, timed or not, include those on the perfect crystal, and any on an element, but not those behind its hull of competing phases."]}}